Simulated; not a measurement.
{"formula": "Hf2Pt2InSb", "space_group": "I-42d", "property": "surface energy and band edges", "of": {"face": "(1 0 1)", "terminations": ["Pt, with HfSb at 0.72 Å beneath it as cut", "HfSb, with Pt at 0.67 Å beneath it as cut"]}, "method": {"name": "r²SCAN on a slab, with HSE06 for the band edges that are marked so", "program": "dft", "known_error": "In our tests on ten faces, ionisation energies were on average 0.4 eV off in HSE06 and 0.8 in r²SCAN, and up to 1.1 and 1.7 too low (MgO), and seven faces' affinities 0.3 and 0.4 eV off on average, and up to 0.9 and 1.2; the surface energy is untested."}, "notes": ["The band edges are the crystal's own, and leave out the face's states in the gap, which either side may hold.", "The cut breaks 8.9 Hf–Pt (2.73 to 2.77 Å), 8.9 Hf–Sb (3.17 to 3.24 Å), 6.7 Pt–Sb (2.73 Å), 4.4 Hf–In (3.17 Å) and 2.2 Pt–In (2.77 Å) bonds per nm², for the two new faces together.", "The slab's two sides differ, so its energy and stress are their means, and any pair of numbers is in the order of the terminations.", "The slab is bare and stoichiometric. A learned potential (PET-OMat) chose its cut and starting positions, from which r²SCAN relaxed it, with its middle held. A reconstruction may have been missed.", "The values leave out spin–orbit coupling.", "The remaining notes are on the crystal's structure and ground state.", "In an intermetallic compound, boride, carbide or silicide of a transition metal, the gap in r²SCAN can be too wide as well as too narrow."], "structure": {"cell": {"a": 6.342, "c": 12.727}, "sites": [["Hf", "8c", 0, 0, 0.2451], ["Pt", "8d", 0.2553, 0.25, 0.125], ["In", "4a", 0, 0, 0], ["Sb", "4b", 0, 0, 0.5]], "relaxed_in": "r²SCAN", "starting_structure": "a calculated one from the Open Quantum Materials Database", "slab": {"atoms": 36, "thickness_A": 17.0, "surface_cell": {"a": 6.34, "b": 7.78, "gamma": 114.0}}}, "values": {"mean_surface_energy_J_per_m2": 1.85, "ionisation_energy_eV": [4.5, 4.3], "electron_affinity_eV": [3.48, 3.29], "ionisation_energy_hse06_eV": [4.54, 4.36], "electron_affinity_hse06_eV": [3.36, 3.18], "empty_surface_states_below_conduction_bottom_eV": 0.52, "mean_tensile_surface_stress_averaged_over_directions_N_per_m": 1.2, "outer_atoms_move_out_from_slab_middle_A": [{"Pt": -0.26}, {"Hf": -0.25, "Sb": 0.07}]}, "ground_state": {"method": "r²SCAN", "program": "dft", "energy_above_hull_meV_per_atom": 0, "magnetic_order": "none"}, "notes_on_the_results": {"notes": ["Another cut of this face gives 1.85 J/m²."]}, "run_times": {"this_property": ["The learned potential PET-OMat, first guess at the structure, which DFT may not use (12 atoms): 13 s on 4 vCPUs (Intel Xeon).", "The learned potential PET-OMat, screening and relaxations of candidate slabs, 3 runs (at most 128 atoms): from 37 s (1 face) to 2.8 min (13 faces) on 16 vCPUs, summing to 4.1 min.", "r²SCAN single point, 19 runs: from 22 s (36 atoms, 9 k-points, cell with vacuum) to 2.7 min (60 atoms, 49 k-points, cell with vacuum) on 16 vCPUs (AMD EPYC), summing to 20 min.", "r²SCAN single point, 9 runs: from 12 s (12 atoms, 4×4×4 k-mesh) to 89 s (24 atoms, 60 k-points) on 4 vCPUs, summing to 7.2 min.", "r²SCAN relaxation in a fixed cell, 12 runs (cell with vacuum): from 22 s (24 atoms, 9 k-points, 6 steps) to 2.9 min (60 atoms, 25 k-points, 4 steps) on 16 vCPUs (AMD EPYC), summing to 13 min.", "HSE06 single point with band energies (12 atoms, 75 k-points, bands at 2 k-points): 63 s on 16 vCPUs (AMD EPYC).", "r²SCAN single point with band energies, 2 runs (12 atoms, bands at 1 k-point): 10 s (32 k-points) and 15 s (75 k-points) on 4 vCPUs (AMD EPYC).", "r²SCAN single point with band energies, 3 runs (cell with vacuum): from 67 s (36 atoms, 25 k-points, bands at 16 k-points) to 3.2 min (72 atoms, 10 k-points, bands at 14 k-points) on 16 vCPUs (AMD EPYC), summing to 6.3 min.", "HSE06 single point, 5 runs (cell with vacuum): from 68 s (24 atoms, 9 k-points) to 4.8 min (48 atoms, 6 k-points) on 16 vCPUs (AMD EPYC), summing to 14 min.", "Together these used 16 vCPU-hours.", "These runs were for 5 cuts of its faces together."]}}